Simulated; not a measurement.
{"formula": "AlBr3", "space_group": "P2_1/c", "property": "relaxed structure and ground state", "method": {"name": "rev-vdW-DF2", "program": "VASP 6.6.1", "in_general": "The crystal is relaxed with density functional theory in VASP, a plane-wave PAW code, using rev-vdW-DF2, a nonlocal van der Waals functional, with spin. DFT starts from a learned potential's guess (PET-MAD or PET-OMat) where that lies near the starting structure, and from the starting structure too where the guess goes far. A few collinear magnetic orders are tried wherever a moment survives, and the relaxation keeps the starting symmetry unless such an order lowers it. All this is at 0 K, for perfectly ordered crystals, without zero-point energy, spin–orbit coupling or a Hubbard U. VASP gives the energies, forces and stresses, and our own optimiser moves the atoms and the cell, with the stress corrected for the finite cutoff."}, "structure": {"cell": {"a": 7.48, "b": 6.917, "c": 10.09, "beta": 96.73}, "sites": [["Al", "4e", 0.2017, 0.0953, 0.0495], ["Br", "4e", 0.0786, 0.5713, 0.3465], ["Br", "4e", 0.2513, 0.0908, 0.506], ["Br", "4e", 0.4114, 0.5891, 0.6698]], "relaxed_in": "rev-vdW-DF2", "starting_structure": "a measured one from the Crystallography Open Database", "before_relaxation": {"space_group": "P2_1/c", "cell": {"a": 7.525, "b": 7.095, "c": 10.301, "beta": 96.45}, "sites": [["Al", "4e", 0.1975, 0.0918, 0.0508], ["Br", "4e", 0.0815, 0.5686, 0.3537], ["Br", "4e", 0.2499, 0.1075, 0.5096], ["Br", "4e", 0.4007, 0.5847, 0.6676]]}}, "values": {"volume_Å3_per_atom": 32.4, "density_g_per_cm3": 3.42, "formation_energy_eV_per_atom": -1.088, "band_gap_eV": 3.73, "least_direct_gap_eV": 3.73, "magnetic_order": "none"}, "measured": ["Measured at 293 K: a = 7.525 Å, b = 7.095 Å, c = 10.301 Å and β = 96.45° (Acta Chemica Scandinavica, 1997; COD 1557154). The relaxed volume is 5.1% smaller. In the measured cell, the relaxed fractional coordinates put every atom within 0.13 Å of its measured place."], "notes_on_the_results": {"notes": ["Relaxed AlBr₃: space group P2_1/c, 16 atoms in the primitive cell, 32.40 Å³ per atom, 3.42 g/cm³", "Neighbours: Al has 4 Br at 2.25 to 2.46 Å [AlBr₄ tetrahedron, angles 94 to 122°]. Br1 has 2 Al at 2.44 and 2.46 Å (86° apart). Br2 has 1 Al at 2.25 Å. Br3 has 1 Al at 2.26 Å. The shortest Al–Al distance is 3.34 Å.", "The strongest bonds, judged by their lengths, form separate Al₂Br₆ groups, and the shortest contact between those is Al–Br at 3.84 Å.", "Formation energy: −1.088 eV per atom, from fcc Al (space group Fm-3m) and solid Br₂ (space group Cmce).", "Magnetism: no moments survive from a start with parallel spins.", "Band gap (rev-vdW-DF2): 3.73 eV, direct, at Γ."]}, "run_times": {"this_calculation": ["VASP, rev-vdW-DF2 single point (16 atoms, 12 k-points, spin-polarised, light settings): 38 s on 32 vCPUs (AMD EPYC).", "The learned potential PET-OMat, finite-difference Hessian to precondition DFT's relaxation, 2 runs (16 atoms): 9 s each on 4 vCPUs (Intel Xeon).", "VASP, rev-vdW-DF2 relaxation, 2 runs (16 atoms): 2.6 min (12 k-points, 5 steps) and 2.8 min (48 k-points, 3 steps) on 32 vCPUs (AMD EPYC).", "VASP, rev-vdW-DF2 single point with band energies (16 atoms, 18 k-points, bands at 68 k-points): 1.7 min on 32 vCPUs (AMD EPYC).", "Together these used 4.2 vCPU-hours."]}}